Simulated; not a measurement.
{"formula": "La6Ir2O", "space_group": "P2_1/c", "property": "plasma frequency and Fermi velocity", "method": {"name": "r²SCAN", "program": "The DFT code and BoltzTraP2 26.3.1", "known_error": "In our tests on 28 metals, its plasma frequencies missed the measured ones by 13% in the median and were mostly too high, most of all in the magnets Fe and FeSn, at 1.7 and 2.6 times the measured."}, "notes": ["BoltzTraP2 interpolated the bands from 6578 irreducible k-points. The sums over the Fermi surface are at 300 K, without spin–orbit coupling. The plasma frequency is Drude's, unscreened. All electrons are taken to have one mean free path λ, which isn't calculated. Correlations that make electrons heavier are left out."], "structure": {"cell": {"a": 6.713, "b": 7.318, "c": 11.991, "beta": 122.04}, "sites": [["La", "4e", 0.1133, 0.179, 0.438], ["La", "4e", 0.2525, 0.6581, 0.4313], ["La", "4e", 0.3652, 0.0481, 0.2366], ["Ir", "4e", 0.1817, 0.1083, 0.7352], ["O", "2a", 0, 0, 0]], "relaxed_in": "r²SCAN", "starting_structure": "a calculated one from the Alexandria database"}, "values": {"plasma_frequency_eV": 1.63, "rms_fermi_velocity_1e5_m_per_s": 2.06, "resistivity_times_mean_free_path_1e-16_ohm_m2": 41.0, "lowest_plasma_frequency_eV": 1.49, "highest_plasma_frequency_eV": 1.76, "resistivity_times_mean_free_path_along_best_axis_1e-16_ohm_m2": 37.0, "resistivity_times_mean_free_path_along_worst_axis_1e-16_ohm_m2": 46.7}, "ground_state": {"method": "r²SCAN", "program": "dft", "energy_above_hull_meV_per_atom": 30, "magnetic_order": "none"}, "notes_on_the_results": {"notes": ["The plasma frequency is 1.76 eV at 12° from the normal to the ab plane, 1.63 at 12° from a and 1.49 along b, with a root mean square of 1.63. On their own k-mesh, these sums have 0.67 states per eV and atom at the Fermi level.", "The resistivity times λ is 37.0 × 10⁻¹⁶ Ω m² at 4° from the normal to the ab plane, 40.4 at 4° from a and 46.7 along b, with a harmonic mean of 41.0."]}, "run_times": {"this_property": ["r²SCAN single point with band energies, 19 runs (18 atoms, 96 k-points): from 29 s (bands at 53 k-points) to 3.2 min (bands at 940 k-points) on 16 vCPUs (AMD EPYC), summing to 38 min.", "BoltzTraP2, band interpolation and Boltzmann transport, 5 runs (18 atoms, 12 bands): from 3 s (53 irreducible k-points) to 34 s (2,349 irreducible k-points) on 4 vCPUs (AMD EPYC), summing to 53 s.", "BoltzTraP2, band interpolation and Boltzmann transport (18 atoms, 12 bands, 6,578 irreducible k-points): 2.0 min on 32 vCPUs (AMD EPYC).", "Together these used 11 vCPU-hours."]}}